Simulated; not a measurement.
{"formula": "RbCeAlS4", "space_group": "P2_1/m", "property": "spin–orbit splittings at the band edges", "method": {"name": "r²SCAN with spin–orbit coupling", "program": "dft", "known_error": "In our tests on 11 semiconductors with no atom heavier than tellurium, r²SCAN's split-off energies were typically 5% under the measured ones (in Carrier and Wei, arXiv:cond-mat/0403409), while its gaps are usually too narrow, and its spin splittings have had only one test against measurement (Sakano et al., arXiv:1205.3005)."}, "notes": ["The bands, and so the gap, were made self-consistent with spin–orbit coupling, with no atom moved.", "The crystal has an inversion, which with time reversal keeps every level twofold, so no band's spins are split.", "The remaining notes are on the crystal's structure and ground state.", "r²SCAN leaves the 4f electron of trivalent Ce at the Fermi level, which can make an insulator a metal. A partly filled 4f shell has several states in r²SCAN, and a calculation can end in one that is up to 0.1 eV per atom above the lowest."], "caution": "The crystal's structure or ground state is in some doubt; see the notes after the results.", "values": {"r²SCAN_gap_without_the_coupling_eV": 0.58, "r²SCAN_gap_with_the_coupling_eV": 0.49, "valence_top_at": "Γ", "conduction_bottom_at": "Γ", "valence_spin_splitting_meV": 0, "valence_spin_splitting_coefficient_α_eV_Å": 0, "conduction_spin_splitting_meV": 0, "conduction_spin_splitting_coefficient_α_eV_Å": 0}, "structure": {"cell": {"a": 6.51, "b": 6.545, "c": 8.964, "beta": 108.82}, "sites": [["Rb", "2e", 0.24, 0.25, 0.4423], ["Ce", "2e", 0.2668, 0.25, 0.9461], ["Al", "2e", 0.7236, 0.25, 0.8289], ["S", "2e", 0.9239, 0.25, 0.6719], ["S", "2e", 0.9433, 0.25, 0.0777], ["S", "4f", 0.4866, 0.5077, 0.797]], "relaxed_in": "r²SCAN+rVV10", "starting_structure": "a calculated one from the Alexandria database"}, "ground_state": {"method": "r²SCAN+rVV10", "program": "dft", "energy_above_hull_meV_per_atom": 71, "magnetic_order": "none"}, "notes_on_the_results": {"notes": ["Without the coupling, neither edge is a threefold level that lies clear of the other bands, so no split-off energy is given.", "The remaining notes are on the crystal's structure and ground state.", "At its size, the gap in r²SCAN+rVV10 is typically 20 to 40% too narrow, by our tests, and can be under half the real one.", "Its Ce comes out tetravalent, with no moment, which is doubtful in a compound without N, O, F or Cl: in our tests Ce was trivalent in all 30 such compounds that had a gap and a measured structure, though most of their formulas ask for that. So the real crystal, if it exists, may have moments on Ce, and then a narrower gap or none, whatever the method's usual error."]}, "run_times": {"this_property": ["r²SCAN single point (14 atoms, 24 k-points): 18 s on 4 vCPUs (Intel Xeon).", "r²SCAN single point (14 atoms, 120 k-points): 12 s on 16 vCPUs (Intel Xeon).", "r²SCAN single point with band energies, 2 runs (14 atoms, 72 k-points): 13 s (bands at 128 k-points) and 13 s (bands at 24 k-points) on 16 vCPUs (Intel Xeon).", "r²SCAN+SOC single point with band energies (14 atoms, 48 k-points, with a search for the band edges over many further k-points): 21 s on 16 vCPUs (Intel Xeon).", "Together these used 17 vCPU-minutes."]}}